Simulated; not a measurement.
{"formula": "Fe2Ni3Pt2", "space_group": "C2/m", "property": "Bader charges", "method": {"name": "r²SCAN, with Bader's analysis of the density", "program": "our DFT code", "known_error": "In our tests on over 100 crystals, our DFT code's and VASP's mean charges of an element differed by 0.01 e in the median, and by about 0.3 e at most, in perchlorates, where our DFT code's match a calculation with all the electrons."}, "notes": ["A Bader charge is not an oxidation state: in a salt it's usually smaller, and in an alloy it also counts how the atoms share the space.", "Our own script averages the atoms' charges, and gives any maximum of the density on a bond between two like atoms of a non-metal or metalloid to those atoms.", "Electrons between the atoms, as in an electride, count as an atom's unless the density has a maximum there.", "The values leave out spin–orbit coupling.", "The remaining notes are on the crystal's structure and ground state.", "r²SCAN puts the magnetic metals Cr, Fe and Co too low in energy beside many of their compounds, so one that has been made can seem unstable, most of all where that element is among its competing phases.", "r²SCAN can give a metal moments that are too large, or that the real one lacks, and can choose the wrong order."], "structure": {"cell": {"a": 8.304, "b": 3.643, "c": 5.831, "beta": 97.46}, "sites": [["Fe", "4i", 0.1418, 0, 0.4157], ["Ni", "2a", 0, 0, 0], ["Ni", "4i", 0.2894, 0, 0.8578], ["Pt", "4i", 0.4241, 0, 0.2785]], "relaxed_in": "r²SCAN", "starting_structure": "a calculated one from the Alexandria database"}, "values": {"mean_charges_e": {"Fe": 0.66, "Ni": 0.13, "Pt": -0.85}, "mean_basin_volumes_Å3": {"Fe": 10.1, "Ni": 10.8, "Pt": 17.5}}, "ground_state": {"method": "r²SCAN", "program": "our DFT code", "energy_above_hull_meV_per_atom": 76, "magnetic_order": "ferromagnetic"}, "run_times": {"this_property": ["Our DFT code, r²SCAN single point with Bader charges (7 atoms, 980 k-points, spin-polarised): 68 s on 16 vCPUs (AMD EPYC)."]}}